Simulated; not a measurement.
{"formula": "Zr2Fe2Rh2GaAl", "space_group": "P-4m2", "property": "electric field gradients and quadrupole couplings", "method": {"name": "r²SCAN", "program": "dft", "known_error": "In our tests on 74 crystals, none a known magnet or with a U, 83 quadrupole couplings lay typically 10% from the measured ones, but small ones can be far off, and in four salts with nearly degenerate d orbitals Fe's Mössbauer splittings were mostly 1.6 to 3 times too large."}, "notes": ["The gradients are for atoms at rest. Vzz is the tensor's principal value of largest size. A coupling is the size of eQVzz/h, for the isotope's tabulated quadrupole moment Q (Stone, IAEA, INDC(NDS)-0833, 2021). A site's number counts its element's sites in the structure's order.", "The gradients are those of the magnetic state, whose order, uneven filling of the orbitals or slight distortion can give a site a gradient or an asymmetry that the structure's symmetry forbids. Where it makes a site's atoms differ, the largest is given. An NQR line leaves out the hyperfine field of that order, which would split it.", "The remaining notes are on the crystal's structure and ground state.", "r²SCAN puts the magnetic metals Cr, Fe and Co too low in energy beside many of their compounds, so one that has been made can seem unstable, most of all where that element is among its competing phases.", "r²SCAN can give a metal moments that are too large, or that the real one lacks, and can choose the wrong order."], "caution": "Some of these results are doubtful; see the notes after them.", "values": {"sites": {"Zr1": {"Vzz_1e21_V_per_m2": -2.38, "asymmetry": 0.0, "isotope": "91Zr", "quadrupole_coupling_size_MHz": 10.1, "highest_NQR_line_MHz": 3.03}, "Zr2": {"Vzz_1e21_V_per_m2": 4.12, "asymmetry": 0.0, "isotope": "91Zr", "quadrupole_coupling_size_MHz": 17.5, "highest_NQR_line_MHz": 5.26}, "Fe": {"Vzz_1e21_V_per_m2": -6.28, "asymmetry": 0.21}, "Rh": {"Vzz_1e21_V_per_m2": -1.17, "asymmetry": 0.36}, "Ga": {"Vzz_1e21_V_per_m2": 1.06, "asymmetry": 0.0, "isotope": "69Ga", "quadrupole_coupling_size_MHz": 4.38, "highest_NQR_line_MHz": 2.19}, "Al": {"Vzz_1e21_V_per_m2": -0.09, "asymmetry": 0.0, "Vzz_axis": "along c", "isotope": "27Al", "quadrupole_coupling_size_MHz": 0.333, "highest_NQR_line_MHz": 0.1}}}, "structure": {"cell": {"a": 4.443, "c": 6.184}, "sites": [["Zr", "1a", 0, 0, 0], ["Zr", "1c", 0.5, 0.5, 0.5], ["Fe", "2g", 0, 0.5, 0.2523], ["Rh", "2g", 0, 0.5, 0.742], ["Ga", "1b", 0.5, 0.5, 0], ["Al", "1d", 0, 0, 0.5]], "relaxed_in": "r²SCAN", "starting_structure": "a calculated one from the Open Quantum Materials Database"}, "ground_state": {"method": "r²SCAN", "program": "dft", "energy_above_hull_meV_per_atom": 137, "magnetic_order": "antiferromagnetic"}, "notes_on_the_results": {"notes": ["By Löwdin's projections, Al's p orbital along the axis of Vzz holds 0.87 electrons, and the two across it 0.87 each on average. These counts move charge from anions to cations, so they compare only between sites with like neighbours, and to about 0.03 electron. In our tests an imbalance of under 0.2 electron followed the gradient poorly.", "At Zr1, Zr2, Fe, Rh and Ga, a coarser mesh of k-points may change the gradient by up to a quarter, or by 0.04 × 10²¹ V/m² where it is small."]}, "run_times": {"this_property": ["r²SCAN single point with electric field gradients, 2 runs (8 atoms, spin-polarised): 1.7 min (1,400 k-points) and 1.8 min (3,042 k-points) on 16 vCPUs (AMD EPYC).", "r²SCAN single point (8 atoms, 720 k-points, spin-polarised): 93 s on 16 vCPUs (Intel Xeon).", "Together these used 82 vCPU-minutes."]}}